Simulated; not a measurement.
{"formula": "Cs2RbUCl6", "space_group": "Pmmn", "property": "orbital make-up of the electronic states", "method": {"name": "r²SCAN+U (U = 1 eV on uranium), with Löwdin's projections of the states", "program": "dft", "known_error": "We haven't tested it with a U on an f shell, and without a U another choice of orbitals often changes a share by 10 to 60% of itself, and typically moves a centre by 0.1 eV, or by 0.3 for an early metal's d and 0.7 for a metal's p."}, "notes": ["The DFT code projects the states on free atoms' orbitals, made orthogonal by Löwdin's method, and our own script averages over energy, so counts and shares are approximate.", "A shell's centre is the mean energy of the middle 80% of its filled states, over all its element's atoms, and its marks are the means around their 10% and 90% points. Its count includes its share of the bonds, so a formally empty shell has one too.", "Energies are from the valence-band top, and states are counted down to −12 eV, or −17 for Cs 5p, Rb 4p, U 6d and Cl 3p. A shell may have gaps between its marks, so its centre is a mean and needn't be a level. Weight in a distant band can pull a mark far out, and the centre too.", "The U lowers the filled states of the shell that it acts on and raises the empty ones, so these figures depend on its size.", "In reality the 5f states of U are much changed by spin–orbit coupling and by correlation, which are left out, so their figures are only a rough guide.", "The shares of the highest filled and the lowest empty state are means over any states that are degenerate with them. Those within 0.3 eV can differ, since a flatter band nearby can outweigh that state.", "The empty d shell of Cs isn't projected on, so the other atoms' shares take in part of that weight.", "The d shell of U is wide enough to take in part of the neighbours' states, so its weight in the filled states can be too high.", "These states are calculated without spin–orbit coupling, which would split Cs 5p and Rb 4p.", "The remaining notes are on the crystal's structure and ground state.", "The ground state's moments on uranium are the spins alone, without the orbital moments that spin–orbit coupling brings. The real moments on uranium, and their order, may be quite different, or they may vanish.", "In our tests on UO₂, CeO₂ and CeF₃, the gap in r²SCAN+U was about 1 to 3 eV too narrow (against the measured gaps in Chen and Kaltsoyannis, J. Phys. Chem. C 126, 11426, 2022; Lukens et al., Chemical Science, 2023; and Itoh et al., Journal of Luminescence, 2009).", "With spin–orbit coupling a gap in r²SCAN+U is usually too narrow, so it needn't be nearer the real one than the gap without.", "r²SCAN+U can choose the wrong magnetic order, or give one to a crystal that really has none."], "caution": "Some of these results are doubtful; see the notes after them.", "values": {"filled_shells": {"Cs 5p": {"electrons_per_atom": 6.0, "centre_eV": -9.5, "lower_mark_eV": -9.6, "upper_mark_eV": -9.4}, "Rb 4p": {"electrons_per_atom": 6.0, "centre_eV": -11.63, "lower_mark_eV": -11.7, "upper_mark_eV": -11.6}, "U 6d": {"electrons_per_atom": 1.7, "centre_eV": null, "lower_mark_eV": null, "upper_mark_eV": -4.4}, "U 5f": {"electrons_per_atom": 3.2, "centre_eV": -0.11, "lower_mark_eV": -2.3, "upper_mark_eV": 0.0}, "Cl 3p": {"electrons_per_atom": 5.6, "centre_eV": -4.1, "lower_mark_eV": -4.9, "upper_mark_eV": -3.6}}, "shares_within_0.3_eV_of_the_valence_band_top_percent": {"U 5f": 96, "Cl 3p": 4, "the rest": 1}, "shares_within_0.3_eV_of_the_conduction_band_bottom_percent": {"U 5f": 10, "U 6d": 4, "Cl 3p": 1, "the rest": 85}, "shares_of_the_highest_filled_state_percent": {"U 5f": 95, "Cl 3p": 4}, "shares_of_the_lowest_empty_state_percent": {"U 5f": 1, "the rest": 98}, "other_spins_edge_below_the_valence_band_top_eV": 3.43, "other_spins_edge_above_the_conduction_band_bottom_eV": 0.04, "top_and_bottom_have_opposite_spins": false}, "structure": {"origin_choice": 2, "cell": {"a": 7.889, "b": 11.644, "c": 8.949}, "sites": [["Cs", "4e", 0.25, 0.0368, 0.1834], ["Rb", "2a", 0.25, 0.25, 0.6987], ["U", "2b", 0.25, 0.75, 0.7931], ["Cl", "4e", 0.25, 0.513, 0.7989], ["Cl", "4f", 0.0146, 0.25, 0.4062], ["Cl", "4f", 0.5099, 0.25, 0.9797]], "relaxed_in": "r²SCAN+U (U = 1 eV on uranium)", "starting_structure": "a calculated one from the Alexandria database"}, "ground_state": {"method": "r²SCAN+U", "program": "dft", "energy_above_hull_meV_per_atom": 29, "magnetic_order": "ferromagnetic", "kind_of_order_is_decided_in_this_method": false}, "notes_on_the_results": {"notes": ["Part of U 6d lies far down, among the s bands, which pull its lower mark down to −16.4 eV, and can pull its centre too, which comes out at −6.77 eV, so neither is given as a value.", "The highest energy at which Cs 5p holds most of the states is −9.41 eV, and the next band begins 4.00 eV above that. The highest energy at which Rb 4p holds most of the states is −11.56 eV, and the next band begins 1.95 eV above that.", "The rest of the states lies in shells that aren't named, such as most elements' outer s, or in no orbital, as between the atoms. At the conduction-band bottom it is so large that the named shells are a poor description. Most metals' empty p shells aren't projected on, so their neighbours' counts and shares take in part of that weight.", "The remaining notes are on the crystal's structure and ground state.", "The magnetic order is undecided, since the lowest states are too close to rank with confidence. The spins lie 7.9 Å or more apart and hardly couple, so they would be paramagnetic at all but the lowest temperatures.", "The electrons with a U may settle in several states, and this is the lowest that a search found in this cell."]}, "run_times": {"this_property": ["r²SCAN+U single point with density of states (20 atoms, 36 k-points, 245-point k-mesh for the density of states, spin-polarised): 3.3 min on 16 vCPUs (Intel Xeon)."]}}